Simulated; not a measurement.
{"material": "amorphous Ca₂Sc₂O₅ on 4H-SiC", "family": "amorphous insulators on GaN and silicon carbide", "design": {"channel": "4H-SiC", "host": "Ca", "guest": "Sc", "share": 0.5, "nitrogen": 0}, "what": "one periodic stack of amorphous Ca₂Sc₂O₅ and 4H-SiC(0001), with two interfaces", "formula": "Ca22Sc22C120H24O67Si120", "method": "Quenched from the melt with the learned potential PET-MAD, and partly relaxed in r²SCAN with the channel's inner planes held. The barriers use this stack's line-up, HSE06 edges for the channel, and dielectric-dependent PBE0 edges for the vibrating glass. The channel is two mirrored halves, whose backs are capped with hydrogen and face each other across a gap.", "check_against_measurements": {"summary": "Barriers for holes were compared with 18 photoemission values from three groups, mostly of simple oxides on GaN. A change of insulator within one group's values was 0.63 eV off, against 1.03 eV for predicting no change, but among the metal oxides alone it was hardly better than predicting no change. Barriers for electrons failed the same check (1.6 eV off, no better than no change), and oxynitrides, the interface's own dipole and the other properties are unchecked.", "properties": {"barrier for holes": {"bar": "missed, with an error in a change of 0.63 eV, where 0.5 was allowed and predicting no change gives 1.03", "least_change_taken_as_resolved": "0.65 eV"}}, "failed": {"barrier for electrons": "an error in a change of 1.63 eV, against a bar of 0.50 and 1.60 for predicting no change"}}, "known_limit": "Against 12 measured cases on GaN and SiC, ten of this method's conduction edges were within about 0.8 eV, as often high as low. MgO's was about 3 eV too low, and that of an oxide of Al and Ti 1.5 eV too high. So a change in the barrier for electrons between insulators was no better than predicting none.", "caveats": ["By our own rule, a cell is partly crystallised if its cations' strongest Bragg peak is over half a perfect crystal's. Glassy ones have 0.15 to 0.4 of it, and some lie between.", "The hybrid's gaps of these glasses can miss those of real films by about 2 eV either way. Silica's is 9.9 eV against a measured 8.9 (Afanas'ev and Stesmans, 2000), and MgO's barriers on GaN are 2.3 eV for holes and 0.1 for electrons, against a measured 1.2 and 2.8 (Supardan and colleagues, 2019)."], "quench_ps": 13.8, "partly_crystallised": false, "strongest_bragg_peak_of_the_cations": 0.349, "barriers_ev": {"electrons": -0.167, "holes": 2.681}, "r2scan_gap_at_one_k_point_ev": 0.752, "largest_force_left_ev_angstrom": 0.081, "structure_from_learned_potential": {"lattice_angstrom": [[9.228, 5.328, 0.0], [-9.228, 5.328, 0.0], [0.0, 0.0, 51.033]], "sites_fractional": [["Si", 0.998, 0.4976, 0.5388], ["Si", 0.1681, 0.842, 0.5379], ["Si", 0.9984, 0.0025, 0.5383], ["Si", 0.1653, 0.3351, 0.5382], ["Si", 0.3321, 0.666, 0.528], ["Si", 0.3357, 0.1682, 0.5382], ["Si", 0.5045, 0.5043, 0.5372], ["Si", 0.6683, 0.8302, 0.5364], ["Si", 0.4965, 0.9941, 0.5361], ["Si", 0.6665, 0.3333, 0.5394], ["Si", 0.836, 0.669, 0.5372], ["Si", 0.8297, 0.1697, 0.539], ["C", 0.1643, 0.6683, 0.5258], ["C", 0.3339, 0.0021, 0.5243], ["C", 0.1679, 0.1694, 0.5258], ["C", 0.3332, 0.4986, 0.5242], ["C", 0.5014, 0.8309, 0.523], ["C", 0.5017, 0.3353, 0.5256], ["C", 0.6691, 0.6666, 0.5238], ["C", 0.8319, 0.0028, 0.5254], ["C", 0.6636, 0.166, 0.5253], ["C", 0.8341, 0.499, 0.5256], ["C", 0.001, 0.837, 0.5247], ["C", 0.9993, 0.3341, 0.5255], ["Si", 0.1647, 0.6669, 0.4873], ["Si", 0.3332, 0.0012, 0.4878], ["Si", 0.1665, 0.1668, 0.4884], ["Si", 0.3334, 0.4985, 0.4868], ["Si", 0.5014, 0.8338, 0.4863], ["Si", 0.5009, 0.3334, 0.4884], ["Si", 0.6677, 0.6666, 0.4875], ["Si", 0.8335, 0.0009, 0.4883], ["Si", 0.6663, 0.1673, 0.4883], ["Si", 0.8329, 0.4989, 0.4884], ["Si", 0.0001, 0.8347, 0.488], ["Si", 0.999, 0.3327, 0.4883], ["C", 0.1667, 0.5, 0.4754], ["C", 0.3333, 0.8333, 0.4754], ["C", 0.1667, 1.0, 0.4754], ["C", 0.3333, 0.3333, 0.4754], ["C", 0.5, 0.6667, 0.4754], ["C", 0.5, 0.1667, 0.4754], ["C", 0.6667, 0.5, 0.4754], ["C", 0.8333, 0.8333, 0.4754], ["C", 0.6667, 1.0, 0.4754], ["C", 0.8333, 0.3333, 0.4754], ["C", 0.0, 0.6667, 0.4754], ["C", 0.0, 0.1667, 0.4754], ["Si", 0.1667, 0.5, 0.4383], ["Si", 0.3333, 0.8333, 0.4383], ["Si", 0.1667, 1.0, 0.4383], ["Si", 0.3333, 0.3333, 0.4383], ["Si", 0.5, 0.6667, 0.4383], ["Si", 0.5, 0.1667, 0.4383], ["Si", 0.6667, 0.5, 0.4383], ["Si", 0.8333, 0.8333, 0.4383], ["Si", 0.6667, 1.0, 0.4383], ["Si", 0.8333, 0.3333, 0.4383], ["Si", 0.0, 0.6667, 0.4383], ["Si", 0.0, 0.1667, 0.4383], ["C", 0.1667, 0.6667, 0.426], ["C", 0.3333, 0.0, 0.426], ["C", 0.1667, 0.1667, 0.426], ["C", 0.3333, 0.5, 0.426], ["C", 0.5, 0.8333, 0.426], ["C", 0.5, 0.3333, 0.426], ["C", 0.6667, 0.6667, 0.426], ["C", 0.8333, 0.0, 0.426], ["C", 0.6667, 0.1667, 0.426], ["C", 0.8333, 0.5, 0.426], ["C", 0.0, 0.8333, 0.426], ["C", 0.0, 0.3333, 0.426], ["Si", 0.1667, 0.6667, 0.389], ["Si", 0.3333, 0.0, 0.389], ["Si", 0.1667, 0.1667, 0.389], ["Si", 0.3333, 0.5, 0.389], ["Si", 0.5, 0.8333, 0.389], ["Si", 0.5, 0.3333, 0.389], ["Si", 0.6667, 0.6667, 0.389], ["Si", 0.8333, 0.0, 0.389], ["Si", 0.6667, 0.1667, 0.389], ["Si", 0.8333, 0.5, 0.389], ["Si", 0.0, 0.8333, 0.389], ["Si", 0.0, 0.3333, 0.389], ["C", 1.0, 0.5, 0.3767], ["C", 0.1667, 0.8333, 0.3767], ["C", 0.0, 0.0, 0.3767], ["C", 0.1667, 0.3333, 0.3767], ["C", 0.3333, 0.6667, 0.3767], ["C", 0.3333, 0.1667, 0.3767], ["C", 0.5, 0.5, 0.3767], ["C", 0.6667, 0.8333, 0.3767], ["C", 0.5, 1.0, 0.3767], ["C", 0.6667, 0.3333, 0.3767], ["C", 0.8333, 0.6667, 0.3767], ["C", 0.8333, 0.1667, 0.3767], ["Si", 1.0, 0.5, 0.3396], ["Si", 0.1667, 0.8333, 0.3396], ["Si", 0.0, 0.0, 0.3396], ["Si", 0.1667, 0.3333, 0.3396], ["Si", 0.3333, 0.6667, 0.3396], ["Si", 0.3333, 0.1667, 0.3396], ["Si", 0.5, 0.5, 0.3396], ["Si", 0.6667, 0.8333, 0.3396], ["Si", 0.5, 1.0, 0.3396], ["Si", 0.6667, 0.3333, 0.3396], ["Si", 0.8333, 0.6667, 0.3396], ["Si", 0.8333, 0.1667, 0.3396], ["C", 0.1667, 0.6667, 0.3273], ["C", 0.3333, 0.0, 0.3273], ["C", 0.1667, 0.1667, 0.3273], ["C", 0.3333, 0.5, 0.3273], ["C", 0.5, 0.8333, 0.3273], ["C", 0.5, 0.3333, 0.3273], ["C", 0.6667, 0.6667, 0.3273], ["C", 0.8333, 0.0, 0.3273], ["C", 0.6667, 0.1667, 0.3273], ["C", 0.8333, 0.5, 0.3273], ["C", 0.0, 0.8333, 0.3273], ["C", 0.0, 0.3333, 0.3273], ["H", 0.1667, 0.6667, 0.3063], ["H", 0.3333, 0.0, 0.3063], ["H", 0.1667, 0.1667, 0.3063], ["H", 0.3333, 0.5, 0.3063], ["H", 0.5, 0.8333, 0.3063], ["H", 0.5, 0.3333, 0.3063], ["H", 0.6667, 0.6667, 0.3063], ["H", 0.8333, 0.0, 0.3063], ["H", 0.6667, 0.1667, 0.3063], ["H", 0.8333, 0.5, 0.3063], ["H", 0.0, 0.8333, 0.3063], ["H", 0.0, 0.3333, 0.3063], ["Si", 0.0015, 0.4995, 0.0001], ["Si", 0.1651, 0.8285, 0.998], ["Si", 0.9986, 0.9994, 0.9981], ["Si", 0.164, 0.3304, 0.0007], ["Si", 0.3318, 0.6647, 0.9974], ["Si", 0.3293, 0.165, 0.9998], ["Si", 0.4925, 0.4964, 0.9994], ["Si", 0.6658, 0.8349, 0.0064], ["Si", 0.5012, 0.0041, 0.9985], ["Si", 0.6646, 0.3395, 0.998], ["Si", 0.8388, 0.6675, 0.9996], ["Si", 0.8326, 0.1721, 0.9972], ["C", 0.168, 0.6667, 0.0119], ["C", 0.3312, 0.9975, 0.0112], ["C", 0.1631, 0.164, 0.0127], ["C", 0.3311, 0.5003, 0.0122], ["C", 0.4981, 0.8339, 0.0117], ["C", 0.4972, 0.3336, 0.0121], ["C", 0.6661, 0.6652, 0.0108], ["C", 0.8327, 0.0032, 0.0112], ["C", 0.6666, 0.171, 0.011], ["C", 0.8336, 0.5005, 0.0122], ["C", 0.0014, 0.8342, 0.0117], ["C", 0.998, 0.3318, 0.0123], ["Si", 0.1669, 0.6668, 0.0488], ["Si", 0.3326, 0.9994, 0.0486], ["Si", 0.1662, 0.1659, 0.0492], ["Si", 0.3324, 0.4998, 0.049], ["Si", 0.4988, 0.8335, 0.0495], ["Si", 0.4992, 0.3329, 0.049], ["Si", 0.6666, 0.6655, 0.0495], ["Si", 0.8341, 0.0018, 0.0493], ["Si", 0.6669, 0.1683, 0.0483], ["Si", 0.8336, 0.4998, 0.049], ["Si", 0.0014, 0.8337, 0.0488], ["Si", 0.9992, 0.333, 0.0491], ["C", 0.1667, 0.5, 0.0616], ["C", 0.3333, 0.8333, 0.0616], ["C", 0.1667, 1.0, 0.0616], ["C", 0.3333, 0.3333, 0.0616], ["C", 0.5, 0.6667, 0.0616], ["C", 0.5, 0.1667, 0.0616], ["C", 0.6667, 0.5, 0.0616], ["C", 0.8333, 0.8333, 0.0616], ["C", 0.6667, 1.0, 0.0616], ["C", 0.8333, 0.3333, 0.0616], ["C", 0.0, 0.6667, 0.0616], ["C", 0.0, 0.1667, 0.0616], ["Si", 0.1667, 0.5, 0.0987], ["Si", 0.3333, 0.8333, 0.0987], ["Si", 0.1667, 1.0, 0.0987], ["Si", 0.3333, 0.3333, 0.0987], ["Si", 0.5, 0.6667, 0.0987], ["Si", 0.5, 0.1667, 0.0987], ["Si", 0.6667, 0.5, 0.0987], ["Si", 0.8333, 0.8333, 0.0987], ["Si", 0.6667, 1.0, 0.0987], ["Si", 0.8333, 0.3333, 0.0987], ["Si", 0.0, 0.6667, 0.0987], ["Si", 0.0, 0.1667, 0.0987], ["C", 0.1667, 0.6667, 0.111], ["C", 0.3333, 0.0, 0.111], ["C", 0.1667, 0.1667, 0.111], ["C", 0.3333, 0.5, 0.111], ["C", 0.5, 0.8333, 0.111], ["C", 0.5, 0.3333, 0.111], ["C", 0.6667, 0.6667, 0.111], ["C", 0.8333, 0.0, 0.111], ["C", 0.6667, 0.1667, 0.111], ["C", 0.8333, 0.5, 0.111], ["C", 0.0, 0.8333, 0.111], ["C", 0.0, 0.3333, 0.111], ["Si", 0.1667, 0.6667, 0.148], ["Si", 0.3333, 0.0, 0.148], ["Si", 0.1667, 0.1667, 0.148], ["Si", 0.3333, 0.5, 0.148], ["Si", 0.5, 0.8333, 0.148], ["Si", 0.5, 0.3333, 0.148], ["Si", 0.6667, 0.6667, 0.148], ["Si", 0.8333, 0.0, 0.148], ["Si", 0.6667, 0.1667, 0.148], ["Si", 0.8333, 0.5, 0.148], ["Si", 0.0, 0.8333, 0.148], ["Si", 0.0, 0.3333, 0.148], ["C", 1.0, 0.5, 0.1602], ["C", 0.1667, 0.8333, 0.1602], ["C", 0.0, 0.0, 0.1602], ["C", 0.1667, 0.3333, 0.1602], ["C", 0.3333, 0.6667, 0.1602], ["C", 0.3333, 0.1667, 0.1602], ["C", 0.5, 0.5, 0.1602], ["C", 0.6667, 0.8333, 0.1602], ["C", 0.5, 1.0, 0.1602], ["C", 0.6667, 0.3333, 0.1602], ["C", 0.8333, 0.6667, 0.1602], ["C", 0.8333, 0.1667, 0.1602], ["Si", 1.0, 0.5, 0.1974], ["Si", 0.1667, 0.8333, 0.1974], ["Si", 0.0, 0.0, 0.1974], ["Si", 0.1667, 0.3333, 0.1974], ["Si", 0.3333, 0.6667, 0.1974], ["Si", 0.3333, 0.1667, 0.1974], ["Si", 0.5, 0.5, 0.1974], ["Si", 0.6667, 0.8333, 0.1974], ["Si", 0.5, 1.0, 0.1974], ["Si", 0.6667, 0.3333, 0.1974], ["Si", 0.8333, 0.6667, 0.1974], ["Si", 0.8333, 0.1667, 0.1974], ["C", 0.1667, 0.6667, 0.2097], ["C", 0.3333, 0.0, 0.2097], ["C", 0.1667, 0.1667, 0.2097], ["C", 0.3333, 0.5, 0.2097], ["C", 0.5, 0.8333, 0.2097], ["C", 0.5, 0.3333, 0.2097], ["C", 0.6667, 0.6667, 0.2097], ["C", 0.8333, 0.0, 0.2097], ["C", 0.6667, 0.1667, 0.2097], ["C", 0.8333, 0.5, 0.2097], ["C", 0.0, 0.8333, 0.2097], ["C", 0.0, 0.3333, 0.2097], ["H", 0.1667, 0.6667, 0.2307], ["H", 0.3333, 0.0, 0.2307], ["H", 0.1667, 0.1667, 0.2307], ["H", 0.3333, 0.5, 0.2307], ["H", 0.5, 0.8333, 0.2307], ["H", 0.5, 0.3333, 0.2307], ["H", 0.6667, 0.6667, 0.2307], ["H", 0.8333, 0.0, 0.2307], ["H", 0.6667, 0.1667, 0.2307], ["H", 0.8333, 0.5, 0.2307], ["H", 0.0, 0.8333, 0.2307], ["H", 0.0, 0.3333, 0.2307], ["O", 0.0054, 0.5002, 0.5713], ["O", 0.8383, 0.1827, 0.9655], ["Ca", 0.6981, 0.492, 0.6576], ["Sc", 0.1933, 0.339, 0.7049], ["Ca", 0.5082, 0.11, 0.5952], ["O", 0.0246, 0.1406, 0.6983], ["Sc", 0.3776, 0.4914, 0.6529], ["O", 0.9897, 0.9952, 0.967], ["Sc", 0.3633, 0.0574, 0.8925], ["Ca", 0.3663, 0.8432, 0.9382], ["Ca", 0.6617, 0.1889, 0.9413], ["Ca", 0.544, 0.6529, 0.7114], ["O", 0.8879, 0.5896, 0.8609], ["O", 0.1995, 0.188, 0.6298], ["O", 0.3849, 0.5694, 0.7469], ["O", 0.6218, 0.9045, 0.7277], ["O", 0.2031, 0.7632, 0.6693], ["Ca", 0.3432, 0.9137, 0.7], ["O", 0.1929, 0.6733, 0.6157], ["O", 0.872, 0.526, 0.6967], ["O", 0.5744, 0.4351, 0.899], ["O", 0.482, 0.4925, 0.9673], ["O", 0.5185, 0.019, 0.771], ["O", 0.1696, 0.42, 0.6703], ["Sc", 0.1851, 0.4814, 0.7643], ["O", 0.1794, 0.3602, 0.5698], ["Sc", 0.8194, 0.3429, 0.6014], ["O", 0.6142, 0.4914, 0.7341], ["O", 0.9939, 0.0085, 0.57], ["O", 0.6848, 0.1999, 0.6262], ["O", 0.2531, 0.3881, 0.914], ["O", 0.6609, 0.3581, 0.9665], ["O", 0.8362, 0.8186, 0.7095], ["O", 0.6685, 0.329, 0.5716], ["Ca", 0.1075, 0.002, 0.7149], ["O", 0.7998, 0.3104, 0.7511], ["O", 0.7673, 0.8146, 0.6222], ["Ca", 0.7162, 0.4277, 0.7724], ["O", 0.4902, 0.4003, 0.6343], ["O", 0.8257, 0.1836, 0.5708], ["O", 0.8457, 0.6641, 0.9676], ["O", 0.7741, 0.1822, 0.7031], ["O", 0.3163, 0.1794, 0.9159], ["O", 0.2135, 0.9818, 0.79], ["Ca", 0.0267, 0.3498, 0.9391], ["O", 0.4814, 0.9543, 0.5666], ["Sc", 0.9732, 0.6264, 0.9438], ["Sc", 0.64, 0.8465, 0.6456], ["O", 0.156, 0.813, 0.9651], ["O", 0.0084, 0.5026, 0.9682], ["Sc", 0.1169, 0.7863, 0.7711], ["O", 0.5016, 0.5158, 0.5685], ["Sc", 0.649, 0.1037, 0.7396], ["O", 0.0949, 0.4168, 0.7286], ["Sc", 0.7867, 0.4875, 0.8914], ["O", 0.9107, 0.6504, 0.7586], ["O", 0.8399, 0.6701, 0.5685], ["Ca", 0.6788, 0.6103, 0.5991], ["O", 0.2446, 0.3602, 0.7848], ["O", 0.5044, 0.0042, 0.967], ["Sc", 0.6609, 0.1416, 0.6643], ["O", 0.2141, 0.8962, 0.7392], ["Sc", 0.9005, 0.3793, 0.7177], ["Ca", 0.1587, 0.0169, 0.5973], ["O", 0.3191, 0.1661, 0.968], ["Sc", 0.3181, 0.3301, 0.9468], ["Ca", 0.3511, 0.3475, 0.5961], ["Sc", 0.1485, 0.4776, 0.5994], ["Ca", 0.4413, 0.7426, 0.5865], ["Ca", 0.0516, 0.5496, 0.6554], ["O", 0.8698, 0.6732, 0.9136], ["O", 0.3407, 0.1661, 0.5702], ["Ca", 0.661, 0.5492, 0.9401], ["O", 0.525, 0.8814, 0.619], ["O", 0.1687, 0.8511, 0.5693], ["Ca", 0.0102, 0.6836, 0.5954], ["O", 0.492, 0.1311, 0.7269], ["O", 0.3434, 0.5345, 0.6151], ["Sc", 0.3744, 0.0788, 0.7625], ["O", 0.7912, 0.0317, 0.6627], ["O", 0.9914, 0.3495, 0.6219], ["O", 0.1663, 0.327, 0.9688], ["O", 0.2896, 0.0951, 0.6859], ["Sc", 0.362, 0.1826, 0.65], ["O", 0.2152, 0.6703, 0.7764], ["O", 0.1988, 0.8734, 0.9056], ["Sc", 0.3653, 0.3333, 0.8896], ["Ca", 0.0245, 0.2005, 0.651], ["Sc", 0.4566, 0.2694, 0.7057], ["Ca", 0.1478, 0.9892, 0.9419], ["Sc", 0.8094, 0.0011, 0.7009], ["O", 0.5705, 0.2675, 0.6733], ["Ca", 0.2928, 0.1897, 0.8146], ["O", 0.3983, 0.4111, 0.6901], ["O", 0.3322, 0.022, 0.626], ["O", 0.6561, 0.8168, 0.5678], ["Sc", 0.8246, 0.6375, 0.7236], ["Sc", 0.3375, 0.8469, 0.6397], ["O", 0.3419, 0.6742, 0.9663], ["Ca", 0.4576, 0.7942, 0.765], ["O", 0.5026, 0.947, 0.6684], ["O", 0.8414, 0.5208, 0.623], ["O", 0.5454, 0.6694, 0.6673], ["O", 0.4735, 0.2841, 0.7819], ["Ca", 0.8054, 0.9925, 0.5931], ["O", 0.5131, 0.0422, 0.909], ["O", 0.288, 0.2349, 0.7335], ["Ca", 0.0057, 0.7925, 0.8796], ["O", 0.884, 0.431, 0.9196], ["O", 0.3268, 0.1822, 0.8599], ["Sc", 0.4002, 0.3902, 0.7593]]}, "structure_after_r2scan": {"lattice_angstrom": [[9.228, 5.328, 0.0], [-9.228, 5.328, 0.0], [0.0, 0.0, 51.033]], "sites_fractional": [["Si", 0.998, 0.4956, 0.5387], ["Si", 0.1681, 0.8404, 0.5379], ["Si", 0.9987, 0.0011, 0.5383], ["Si", 0.1656, 0.3336, 0.5382], ["Si", 0.3317, 0.6648, 0.5278], ["Si", 0.3358, 0.1669, 0.5382], ["Si", 0.5042, 0.5035, 0.5374], ["Si", 0.6686, 0.8287, 0.5365], ["Si", 0.4965, 0.9926, 0.5363], ["Si", 0.6662, 0.3324, 0.5395], ["Si", 0.8363, 0.6677, 0.5372], ["Si", 0.8299, 0.1687, 0.5391], ["C", 0.164, 0.667, 0.5259], ["C", 0.3343, 0.0011, 0.5246], ["C", 0.168, 0.168, 0.526], ["C", 0.3332, 0.4979, 0.5244], ["C", 0.5015, 0.8298, 0.5232], ["C", 0.5014, 0.3346, 0.5259], ["C", 0.6694, 0.6654, 0.5241], ["C", 0.8321, 0.0018, 0.5257], ["C", 0.6637, 0.1651, 0.5256], ["C", 0.8341, 0.4978, 0.5258], ["C", 0.0009, 0.8358, 0.5248], ["C", 0.9994, 0.3324, 0.5257], ["Si", 0.1648, 0.6667, 0.4871], ["Si", 0.3332, 0.0012, 0.4879], ["Si", 0.1665, 0.1665, 0.4885], ["Si", 0.3335, 0.4986, 0.4868], ["Si", 0.5014, 0.8335, 0.4863], ["Si", 0.501, 0.3334, 0.4885], ["Si", 0.6679, 0.6663, 0.4876], ["Si", 0.8334, 0.0005, 0.4884], ["Si", 0.6661, 0.167, 0.4884], ["Si", 0.8328, 0.4985, 0.4885], ["Si", 0.0002, 0.8346, 0.4881], ["Si", 0.9989, 0.3322, 0.4884], ["C", 0.1667, 0.5, 0.4754], ["C", 0.3333, 0.8333, 0.4754], ["C", 0.1667, 1.0, 0.4754], ["C", 0.3333, 0.3333, 0.4754], ["C", 0.5, 0.6667, 0.4754], ["C", 0.5, 0.1667, 0.4754], ["C", 0.6667, 0.5, 0.4754], ["C", 0.8333, 0.8333, 0.4754], ["C", 0.6667, 1.0, 0.4754], ["C", 0.8333, 0.3333, 0.4754], ["C", 0.0, 0.6667, 0.4754], ["C", 0.0, 0.1667, 0.4754], ["Si", 0.1667, 0.5, 0.4383], ["Si", 0.3333, 0.8333, 0.4383], ["Si", 0.1667, 1.0, 0.4383], ["Si", 0.3333, 0.3333, 0.4383], ["Si", 0.5, 0.6667, 0.4383], ["Si", 0.5, 0.1667, 0.4383], ["Si", 0.6667, 0.5, 0.4383], ["Si", 0.8333, 0.8333, 0.4383], ["Si", 0.6667, 1.0, 0.4383], ["Si", 0.8333, 0.3333, 0.4383], ["Si", 0.0, 0.6667, 0.4383], ["Si", 0.0, 0.1667, 0.4383], ["C", 0.1667, 0.6667, 0.426], ["C", 0.3333, 0.0, 0.426], ["C", 0.1667, 0.1667, 0.426], ["C", 0.3333, 0.5, 0.426], ["C", 0.5, 0.8333, 0.426], ["C", 0.5, 0.3333, 0.426], ["C", 0.6667, 0.6667, 0.426], ["C", 0.8333, 0.0, 0.426], ["C", 0.6667, 0.1667, 0.426], ["C", 0.8333, 0.5, 0.426], ["C", 0.0, 0.8333, 0.426], ["C", 0.0, 0.3333, 0.426], ["Si", 0.1667, 0.6667, 0.389], ["Si", 0.3333, 0.0, 0.389], ["Si", 0.1667, 0.1667, 0.389], ["Si", 0.3333, 0.5, 0.389], ["Si", 0.5, 0.8333, 0.389], ["Si", 0.5, 0.3333, 0.389], ["Si", 0.6667, 0.6667, 0.389], ["Si", 0.8333, 0.0, 0.389], ["Si", 0.6667, 0.1667, 0.389], ["Si", 0.8333, 0.5, 0.389], ["Si", 0.0, 0.8333, 0.389], ["Si", 0.0, 0.3333, 0.389], ["C", 1.0, 0.5, 0.3767], ["C", 0.1667, 0.8333, 0.3767], ["C", 0.0, 0.0, 0.3767], ["C", 0.1667, 0.3333, 0.3767], ["C", 0.3333, 0.6667, 0.3767], ["C", 0.3333, 0.1667, 0.3767], ["C", 0.5, 0.5, 0.3767], ["C", 0.6667, 0.8333, 0.3767], ["C", 0.5, 1.0, 0.3767], ["C", 0.6667, 0.3333, 0.3767], ["C", 0.8333, 0.6667, 0.3767], ["C", 0.8333, 0.1667, 0.3767], ["Si", 1.0, 0.5, 0.3396], ["Si", 0.1667, 0.8333, 0.3396], ["Si", 0.0, 0.0, 0.3396], ["Si", 0.1667, 0.3333, 0.3396], ["Si", 0.3333, 0.6667, 0.3396], ["Si", 0.3333, 0.1667, 0.3396], ["Si", 0.5, 0.5, 0.3396], ["Si", 0.6667, 0.8333, 0.3396], ["Si", 0.5, 1.0, 0.3396], ["Si", 0.6667, 0.3333, 0.3396], ["Si", 0.8333, 0.6667, 0.3396], ["Si", 0.8333, 0.1667, 0.3396], ["C", 0.1667, 0.6667, 0.3273], ["C", 0.3333, 0.0, 0.3273], ["C", 0.1667, 0.1667, 0.3273], ["C", 0.3333, 0.5, 0.3273], ["C", 0.5, 0.8333, 0.3273], ["C", 0.5, 0.3333, 0.3273], ["C", 0.6667, 0.6667, 0.3273], ["C", 0.8333, 0.0, 0.3273], ["C", 0.6667, 0.1667, 0.3273], ["C", 0.8333, 0.5, 0.3273], ["C", 0.0, 0.8333, 0.3273], ["C", 0.0, 0.3333, 0.3273], ["H", 0.1667, 0.6667, 0.3063], ["H", 0.3333, 0.0, 0.3063], ["H", 0.1667, 0.1667, 0.3063], ["H", 0.3333, 0.5, 0.3063], ["H", 0.5, 0.8333, 0.3063], ["H", 0.5, 0.3333, 0.3063], ["H", 0.6667, 0.6667, 0.3063], ["H", 0.8333, 0.0, 0.3063], ["H", 0.6667, 0.1667, 0.3063], ["H", 0.8333, 0.5, 0.3063], ["H", 0.0, 0.8333, 0.3063], ["H", 0.0, 0.3333, 0.3063], ["Si", 0.0015, 0.4994, 0.0005], ["Si", 0.1652, 0.8286, 0.9987], ["Si", 0.9987, 0.9995, 0.9985], ["Si", 0.1646, 0.3309, 0.001], ["Si", 0.3321, 0.6648, 0.998], ["Si", 0.3298, 0.1654, 0.0001], ["Si", 0.4928, 0.4961, 0.9998], ["Si", 0.6659, 0.8346, 0.0063], ["Si", 0.5011, 0.0034, 0.999], ["Si", 0.6645, 0.3382, 0.9987], ["Si", 0.8388, 0.6671, 0.9999], ["Si", 0.8322, 0.1707, 0.9978], ["C", 0.1678, 0.6664, 0.0121], ["C", 0.3315, 0.9977, 0.0113], ["C", 0.1636, 0.1644, 0.0128], ["C", 0.3315, 0.5003, 0.0124], ["C", 0.4984, 0.8336, 0.0119], ["C", 0.4974, 0.3333, 0.0123], ["C", 0.6663, 0.6651, 0.0109], ["C", 0.8329, 0.0026, 0.0115], ["C", 0.6665, 0.1701, 0.0113], ["C", 0.8336, 0.5, 0.0124], ["C", 0.0013, 0.8342, 0.0118], ["C", 0.9985, 0.3319, 0.0123], ["Si", 0.1669, 0.6665, 0.0489], ["Si", 0.3326, 0.9995, 0.0487], ["Si", 0.1662, 0.1658, 0.0492], ["Si", 0.3324, 0.4996, 0.0491], ["Si", 0.499, 0.8334, 0.0496], ["Si", 0.499, 0.3327, 0.049], ["Si", 0.6665, 0.6656, 0.0496], ["Si", 0.8338, 0.0015, 0.0494], ["Si", 0.6668, 0.168, 0.0485], ["Si", 0.8337, 0.4997, 0.0491], ["Si", 0.0013, 0.8336, 0.0488], ["Si", 0.9993, 0.333, 0.0491], ["C", 0.1667, 0.5, 0.0616], ["C", 0.3333, 0.8333, 0.0616], ["C", 0.1667, 1.0, 0.0616], ["C", 0.3333, 0.3333, 0.0616], ["C", 0.5, 0.6667, 0.0616], ["C", 0.5, 0.1667, 0.0616], ["C", 0.6667, 0.5, 0.0616], ["C", 0.8333, 0.8333, 0.0616], ["C", 0.6667, 1.0, 0.0616], ["C", 0.8333, 0.3333, 0.0616], ["C", 0.0, 0.6667, 0.0616], ["C", 0.0, 0.1667, 0.0616], ["Si", 0.1667, 0.5, 0.0987], ["Si", 0.3333, 0.8333, 0.0987], ["Si", 0.1667, 1.0, 0.0987], ["Si", 0.3333, 0.3333, 0.0987], ["Si", 0.5, 0.6667, 0.0987], ["Si", 0.5, 0.1667, 0.0987], ["Si", 0.6667, 0.5, 0.0987], ["Si", 0.8333, 0.8333, 0.0987], ["Si", 0.6667, 1.0, 0.0987], ["Si", 0.8333, 0.3333, 0.0987], ["Si", 0.0, 0.6667, 0.0987], ["Si", 0.0, 0.1667, 0.0987], ["C", 0.1667, 0.6667, 0.111], ["C", 0.3333, 0.0, 0.111], ["C", 0.1667, 0.1667, 0.111], ["C", 0.3333, 0.5, 0.111], ["C", 0.5, 0.8333, 0.111], ["C", 0.5, 0.3333, 0.111], ["C", 0.6667, 0.6667, 0.111], ["C", 0.8333, 0.0, 0.111], ["C", 0.6667, 0.1667, 0.111], ["C", 0.8333, 0.5, 0.111], ["C", 0.0, 0.8333, 0.111], ["C", 0.0, 0.3333, 0.111], ["Si", 0.1667, 0.6667, 0.148], ["Si", 0.3333, 0.0, 0.148], ["Si", 0.1667, 0.1667, 0.148], ["Si", 0.3333, 0.5, 0.148], ["Si", 0.5, 0.8333, 0.148], ["Si", 0.5, 0.3333, 0.148], ["Si", 0.6667, 0.6667, 0.148], ["Si", 0.8333, 0.0, 0.148], ["Si", 0.6667, 0.1667, 0.148], ["Si", 0.8333, 0.5, 0.148], ["Si", 0.0, 0.8333, 0.148], ["Si", 0.0, 0.3333, 0.148], ["C", 1.0, 0.5, 0.1602], ["C", 0.1667, 0.8333, 0.1602], ["C", 0.0, 0.0, 0.1602], ["C", 0.1667, 0.3333, 0.1602], ["C", 0.3333, 0.6667, 0.1602], ["C", 0.3333, 0.1667, 0.1602], ["C", 0.5, 0.5, 0.1602], ["C", 0.6667, 0.8333, 0.1602], ["C", 0.5, 1.0, 0.1602], ["C", 0.6667, 0.3333, 0.1602], ["C", 0.8333, 0.6667, 0.1602], ["C", 0.8333, 0.1667, 0.1602], ["Si", 1.0, 0.5, 0.1974], ["Si", 0.1667, 0.8333, 0.1974], ["Si", 0.0, 0.0, 0.1974], ["Si", 0.1667, 0.3333, 0.1974], ["Si", 0.3333, 0.6667, 0.1974], ["Si", 0.3333, 0.1667, 0.1974], ["Si", 0.5, 0.5, 0.1974], ["Si", 0.6667, 0.8333, 0.1974], ["Si", 0.5, 1.0, 0.1974], ["Si", 0.6667, 0.3333, 0.1974], ["Si", 0.8333, 0.6667, 0.1974], ["Si", 0.8333, 0.1667, 0.1974], ["C", 0.1667, 0.6667, 0.2097], ["C", 0.3333, 0.0, 0.2097], ["C", 0.1667, 0.1667, 0.2097], ["C", 0.3333, 0.5, 0.2097], ["C", 0.5, 0.8333, 0.2097], ["C", 0.5, 0.3333, 0.2097], ["C", 0.6667, 0.6667, 0.2097], ["C", 0.8333, 0.0, 0.2097], ["C", 0.6667, 0.1667, 0.2097], ["C", 0.8333, 0.5, 0.2097], ["C", 0.0, 0.8333, 0.2097], ["C", 0.0, 0.3333, 0.2097], ["H", 0.1667, 0.6667, 0.2307], ["H", 0.3333, 0.0, 0.2307], ["H", 0.1667, 0.1667, 0.2307], ["H", 0.3333, 0.5, 0.2307], ["H", 0.5, 0.8333, 0.2307], ["H", 0.5, 0.3333, 0.2307], ["H", 0.6667, 0.6667, 0.2307], ["H", 0.8333, 0.0, 0.2307], ["H", 0.6667, 0.1667, 0.2307], ["H", 0.8333, 0.5, 0.2307], ["H", 0.0, 0.8333, 0.2307], ["H", 0.0, 0.3333, 0.2307], ["O", 0.0059, 0.4965, 0.5715], ["O", 0.8366, 0.1804, 0.9661], ["Ca", 0.6992, 0.4881, 0.6573], ["Sc", 0.1967, 0.3352, 0.7057], ["Ca", 0.5068, 0.1095, 0.5946], ["O", 0.0261, 0.1361, 0.6996], ["Sc", 0.38, 0.4867, 0.6536], ["O", 0.9915, 0.9973, 0.9673], ["Sc", 0.3626, 0.053, 0.8929], ["Ca", 0.3654, 0.8412, 0.9393], ["Ca", 0.6605, 0.1872, 0.942], ["Ca", 0.5511, 0.6508, 0.7121], ["O", 0.8881, 0.5842, 0.8617], ["O", 0.1998, 0.1815, 0.6303], ["O", 0.3941, 0.5683, 0.7477], ["O", 0.6282, 0.9018, 0.7283], ["O", 0.2077, 0.7535, 0.6695], ["Ca", 0.3431, 0.906, 0.6999], ["O", 0.1909, 0.6671, 0.6159], ["O", 0.8716, 0.519, 0.6982], ["O", 0.5756, 0.4293, 0.9004], ["O", 0.483, 0.4914, 0.9675], ["O", 0.5245, 0.0158, 0.771], ["O", 0.1708, 0.4134, 0.6713], ["Sc", 0.1975, 0.4813, 0.7652], ["O", 0.1808, 0.3574, 0.57], ["Sc", 0.8192, 0.3371, 0.6009], ["O", 0.6216, 0.4931, 0.7364], ["O", 0.9949, 0.0062, 0.5701], ["O", 0.6845, 0.1921, 0.6257], ["O", 0.2603, 0.3908, 0.9138], ["O", 0.6606, 0.3552, 0.9671], ["O", 0.8395, 0.8147, 0.7113], ["O", 0.6679, 0.3287, 0.572], ["Ca", 0.1102, 0.9991, 0.7157], ["O", 0.8011, 0.3051, 0.7511], ["O", 0.771, 0.8104, 0.6222], ["Ca", 0.7242, 0.4241, 0.7736], ["O", 0.4899, 0.3946, 0.6349], ["O", 0.8254, 0.1809, 0.5711], ["O", 0.847, 0.6632, 0.9679], ["O", 0.7774, 0.1786, 0.703], ["O", 0.313, 0.1744, 0.916], ["O", 0.2209, 0.9774, 0.7903], ["Ca", 0.0225, 0.3464, 0.9404], ["O", 0.4832, 0.9526, 0.5669], ["Sc", 0.9778, 0.6301, 0.9444], ["Sc", 0.6429, 0.8406, 0.6454], ["O", 0.1563, 0.8131, 0.9657], ["O", 0.0078, 0.5023, 0.9685], ["Sc", 0.1255, 0.7827, 0.7716], ["O", 0.4991, 0.515, 0.5689], ["Sc", 0.652, 0.1002, 0.7393], ["O", 0.1, 0.411, 0.7302], ["Sc", 0.7862, 0.4825, 0.8923], ["O", 0.9179, 0.6446, 0.7599], ["O", 0.8415, 0.6682, 0.5687], ["Ca", 0.6798, 0.6073, 0.5982], ["O", 0.2579, 0.3614, 0.7857], ["O", 0.5046, 0.003, 0.9674], ["Sc", 0.664, 0.1374, 0.664], ["O", 0.2163, 0.8927, 0.7395], ["Sc", 0.9058, 0.3742, 0.7181], ["Ca", 0.1591, 0.0122, 0.5967], ["O", 0.32, 0.1667, 0.9683], ["Sc", 0.3192, 0.33, 0.9472], ["Ca", 0.3513, 0.3449, 0.5962], ["Sc", 0.1472, 0.4713, 0.5994], ["Ca", 0.4394, 0.7385, 0.5857], ["Ca", 0.053, 0.5432, 0.6545], ["O", 0.8722, 0.67, 0.9138], ["O", 0.3412, 0.1643, 0.5705], ["Ca", 0.6622, 0.5402, 0.9413], ["O", 0.5225, 0.8684, 0.6193], ["O", 0.1695, 0.8479, 0.5695], ["Ca", 0.0106, 0.6781, 0.5949], ["O", 0.4928, 0.1237, 0.7266], ["O", 0.3394, 0.5272, 0.6163], ["Sc", 0.3793, 0.0754, 0.7626], ["O", 0.7932, 0.0258, 0.663], ["O", 0.9919, 0.3439, 0.6225], ["O", 0.1677, 0.3281, 0.9689], ["O", 0.2898, 0.0909, 0.6862], ["Sc", 0.3621, 0.1752, 0.6498], ["O", 0.2293, 0.6717, 0.7767], ["O", 0.1993, 0.869, 0.9068], ["Sc", 0.368, 0.3307, 0.8901], ["Ca", 0.0264, 0.1958, 0.6513], ["Sc", 0.4572, 0.2615, 0.7053], ["Ca", 0.149, 0.9895, 0.9428], ["Sc", 0.8119, 0.9965, 0.7011], ["O", 0.572, 0.2626, 0.6732], ["Ca", 0.3019, 0.1868, 0.8156], ["O", 0.4031, 0.41, 0.6914], ["O", 0.3328, 0.0156, 0.6259], ["O", 0.6559, 0.8148, 0.5681], ["Sc", 0.8299, 0.6336, 0.725], ["Sc", 0.3392, 0.8406, 0.6394], ["O", 0.3417, 0.6742, 0.9668], ["Ca", 0.4698, 0.7932, 0.7659], ["O", 0.5036, 0.9452, 0.6684], ["O", 0.8431, 0.5152, 0.6232], ["O", 0.5479, 0.6662, 0.6679], ["O", 0.4808, 0.2789, 0.782], ["Ca", 0.8075, 0.99, 0.5928], ["O", 0.5144, 0.0412, 0.9091], ["O", 0.2927, 0.2289, 0.7344], ["Ca", 0.0095, 0.7863, 0.8803], ["O", 0.8796, 0.4251, 0.9205], ["O", 0.3302, 0.1789, 0.8602], ["Sc", 0.4102, 0.3877, 0.7595]]}, "definitions": "The barrier for holes is the channel's valence edge less the insulator's, and that for electrons is the insulator's conduction edge less the channel's. By our own rule, the glass's valence edge passes over one filled level for every 20 anions, which in oxides usually puts it 0.2 to 0.7 eV under the highest, and with nitrogen can put it further. Its conduction edge passes over up to as many empty levels that are spread over fewer than ten atoms.", "run_times": ["r²SCAN and HSE06 on the channel's crystal (8 atoms): 8 s on 16 vCPUs (Intel Xeon).", "melt, quench and vibrations of the glass with PET-MAD, 6 runs (108 atoms): 1,427 to 1,481 s each on 4 vCPUs (Intel Xeon).", "r²SCAN relaxation of the glass in the DFT code, 6 runs (108 atoms): 115 to 456 s each on 16 vCPUs (AMD EPYC).", "levels of the glass in the DFT code, once with HSE06 and twice with dielectric-dependent PBE0, 6 runs (108 atoms): 247 to 586 s each on 16 vCPUs (AMD EPYC, Intel Xeon).", "melt and quench of the insulator on the channel with PET-MAD, 10 runs (279 atoms): 762 to 2,380 s each on 16 vCPUs (AMD EPYC, Intel Xeon).", "r²SCAN relaxation of the stack in the DFT code, 10 runs (375 atoms): 216 to 611 s each on 16 vCPUs (AMD EPYC, Intel Xeon)."]}